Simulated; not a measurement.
{"formula": "BaMg3In3", "space_group": "Pmmn", "property": "optical response and colour of a metal", "method": {"name": "r²SCAN", "program": "dft", "known_error": "In our tests on 21 metals, its reflectance near 633 nm missed the measured one by 4 percentage points in the median, but by 19 to 28 in copper, TiN and AuAl₂, and in an earlier test by 38 in VN."}, "notes": ["The spectrum is that of independent particles, without local fields or spin–orbit coupling. The free electrons' damping isn't calculated, but taken as 0.1 eV. The transitions between bands are smeared by 0.1 eV, and their lifetimes, which would smooth peaks and dips, are left out.", "A reflectance is a flat surface's at normal incidence, and the colour is that of its mirror reflection in daylight. They and ε are means over polarisations. The film is free-standing and has that mean ε, and the sunlight is AM1.5G. The sphere is far smaller than the wavelength, and a value for a range is a mean over photon energy.", "The lowest plasmon is taken as the first energy at which ε₁ rises through zero with an ε₂ under 2, or under 5 if that zero is sharp. The strongest peak of energy loss can lie far higher. Over 8 eV ε₁ often grazes zero, so the plasmon can be many eV wide, and another zero could have counted. Its energy hasn't been tested against measurement."], "structure": {"origin_choice": 2, "cell": {"a": 4.857, "b": 8.089, "c": 9.75}, "sites": [["Ba", "2a", 0.25, 0.25, 0.2509], ["Mg", "2b", 0.25, 0.75, 0.3496], ["Mg", "4e", 0.25, 0.0597, 0.8856], ["In", "2b", 0.25, 0.75, 0.0442], ["In", "4e", 0.25, 0.0393, 0.585]], "relaxed_in": "r²SCAN", "starting_structure": "a guess, made by putting other elements into another crystal's structure, and relaxing or resizing it with learned potentials"}, "values": {"unscreened_plasma_energy_of_free_electrons_eV": 3.09, "least_unscreened_plasma_energy_over_polarisations_eV": 2.31, "polarisation_of_plasmon_and_onset": "along a", "lowest_plasmon_eV": 10.6, "interband_onset_eV": null, "reflectance_percent": {"450 nm": 71, "550 nm": 66, "633 nm": 64, "650 nm": 64}, "permittivity_at_633_nm": {"ε1": -4.4, "ε2": 34}, "interband_ε2": {"0.5 eV": 47, "0.75 eV": 25, "1 eV": 22, "1.25 eV": 30, "1.5 eV": 39, "2 eV": 33, "3 eV": 11, "5 eV": 3.0}, "plasmonic_quality_−ε1/ε2_at_633_nm": 0.13, "colour_CIELAB": {"L*": 85, "a*": -1, "b*": -4, "C*": 4}, "sunlight_absorbed_by_an_opaque_piece_percent": 37, "daylight_through_a_10_nm_film_percent": 13, "width_of_hyperbolic_range_eV": 0.0, "absorption_of_a_small_sphere_in_water_um2_per_um3": {"400 to 700 nm": 11, "700 to 1350 nm": 3.5}, "mean_interband_ε2_from_800_to_2500_nm": 30}, "ground_state": {"method": "r²SCAN", "program": "dft", "energy_above_hull_meV_per_atom": 7, "magnetic_order": "none"}, "notes_on_the_results": {"notes": ["The free electrons' plasma energy is 3.09 eV (3.8 along a, 2.9 along b and 2.3 along c). The plasmon is given for light polarised along a, where the crystal conducts best. That polarisation's ε₁ first rises through zero at 0.92 eV, but with an ε₂ of 22 that is too damped to count as a plasmon. The lowest zero that is sharp, or has little loss, is the plasmon at 10.60 eV.", "Up to 8 eV, the mean ε₂ of the transitions between bands has a local peak of 39 at 1.6 eV. For light polarised along a, the ε₂ of the transitions between bands is already over 1 at 0.3 eV, the lowest energy that is looked at, so no onset is given. A clear window, in which it stays under 1 just above the plasmon, is looked for only where the plasmon lies under 5 eV.", "At 633 nm, depending on the polarisation, it reflects 65% along a, 61% along b and 65% along c, a contrast of 4 points.", "The absorption of a small sphere of it in water has no strong, clear peak between 0.5 and 5 eV, but rises to 174 μm² per μm³ by 5 eV. The sphere's plasmon needs ε₁ near −3.5 and a small ε₂.", "From 1.58 eV to 1.88 eV, ε₁ is negative for one polarisation and positive for another, and that is the widest of several such stretches. But to count as hyperbolic it has to be larger in size than ε₂ in both, and no such range is 0.05 eV wide. Within that stretch it comes nearest at 1.72 eV, where ε is 7.6 + 38i along a, −4.4 + 33i along b and 3.8 + 43i along c."]}, "run_times": {"this_property": ["r²SCAN single point with independent-particle optics (14 atoms, 168 k-points, 84-point k-mesh for the optics, 195 bands, k·p interpolation between the k-points): 2.1 min on 4 vCPUs (AMD EPYC)."]}}